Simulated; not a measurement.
{"formula": "KNp2Cl8", "space_group": "P-1", "property": "Mössbauer parameters", "of": {"nucleus": "237Np"}, "method": {"name": "r²SCAN", "program": "dft", "known_error": "In our tests its isomer shifts missed 6 measured ones by 6 mm/s on average, of a range of 92."}, "notes": ["The parameters are for atoms at rest. They are calculated with harder PAW data than usual. Velocities are for the γ ray of 59.54 keV. They are calculated without the U, on the structure and in the magnetic order that r²SCAN+U gave. The coupling is eQVzz, for the ground level's tabulated quadrupole moment Q of +3886 mb (Stone, IAEA, INDC(NDS)-0833, 2021).", "The isomer shift is against NpAl₂, from the density at the nucleus by a straight line that is fitted to the measured shifts of 6 sites. So few sites, of which only one is in a metal, make the known error itself unsure. The one of Np(VI) was missed by 16 mm/s when it was left out of the fit. We haven't compared this nucleus's calculated couplings with measured ones.", "Spin–orbit coupling is left out, which can move the gradients at and beside Np. In our tests it moved some heavy elements' by next to nothing, and Bi's in Bi₂Se₃ by over half.", "The gradients are those of the magnetic state, whose order, uneven filling of the orbitals or slight distortion can give a site a gradient or an asymmetry that the structure's symmetry forbids.", "The remaining notes are on the crystal's structure and ground state.", "The ground state's moments on neptunium are the spins alone, without the orbital moments that spin–orbit coupling brings. The real moments on neptunium, and their order, may be quite different, or they may vanish.", "r²SCAN+U can choose the wrong magnetic order, or give one to a crystal that really has none."], "caution": "The crystal's structure or ground state is in some doubt; see the notes after the results.", "structure": {"cell": {"a": 5.465, "b": 7.281, "c": 7.881, "alpha": 111.86, "beta": 93.87, "gamma": 97.01}, "sites": [["K", "1a", 0, 0, 0], ["Np", "2i", 0.4895, 0.6731, 0.3152], ["Cl", "2i", 0.0092, 0.7065, 0.224], ["Cl", "2i", 0.2214, 0.3808, 0.4107], ["Cl", "2i", 0.3585, 0.9344, 0.646], ["Cl", "2i", 0.4696, 0.6964, 0.9542]], "relaxed_in": "r²SCAN+U (U = 1 eV on Np)", "starting_structure": "a calculated one from the Alexandria database"}, "values": {"sites": {"Np": {"isomer_shift_mm_per_s": 15, "quadrupole_coupling_mm_per_s": null}}}, "ground_state": {"method": "r²SCAN+U", "program": "dft", "energy_above_hull_meV_per_atom": 27, "magnetic_order": "ferromagnetic", "kind_of_order_is_decided_in_this_method": false}, "notes_on_the_results": {"notes": ["At Np the calculation gives a quadrupole coupling eQVzz of +16.73 mm/s, from Vzz = +8.55 at 21° to its shortest bond (to Cl) and η = 0.23, with Vzz in 10²¹ V/m².", "No quadrupole coupling is given as a value, since the f shell may be partly filled, and this calculation can't be relied on for which of its orbitals are filled.", "No hyperfine field is given, since at Np it usually comes mostly from the 5f electrons' orbital moment, which needs spin–orbit coupling.", "The remaining notes are on the crystal's structure and ground state.", "The crystal's relaxation began in space group C2/m with 11 atoms in the primitive cell, and didn't keep that symmetry.", "The magnetic order is undecided, since the lowest states are too close to rank with confidence.", "The electrons with a U may settle in several states, and this is the lowest that a search found in this cell. An order of f orbitals can distort a crystal far more here than it really does.", "The ground state's Fermi level lies about 0.2 eV above a gap of about 0.6 eV, with 1 electron between them for every 11 atoms, and about 0.2 eV below a gap of about 1.5 eV, with 1 hole between them for every 11 atoms.", "The crystal comes out as a metal with its U, which suits insulators: a U favours moments, and an order of charges or orbitals that would open a gap can be missed."]}, "run_times": {"this_property": ["r²SCAN single point (11 atoms, 45 k-points, spin-polarised): 2.5 min on 4 vCPUs (Intel Xeon).", "r²SCAN single point (11 atoms, 324 k-points, spin-polarised): 2.5 min on 16 vCPUs (Intel Xeon).", "r²SCAN single point with electric field gradients, 2 runs (11 atoms, spin-polarised, 800 eV cutoff): 3.2 min (324 k-points) and 11 min (672 k-points) on 16 vCPUs (Intel Xeon).", "Together these used 4.5 vCPU-hours."]}}